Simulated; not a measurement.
{"formula": "Sc2SnSe4", "space_group": "C2/m", "property": "band gap's change with temperature", "method": {"name": "the non-adiabatic theory of Allen, Heine and Cardona, with r²SCAN's electrons and harmonic phonons from displaced atoms in a supercell", "program": "VASP 6.6.1, with our DFT code for the Born charges, the electronic permittivity and the expansion's effect on the gap; UPET 0.3.1 for the learned potentials; phonopy 4.13.0 to test the phonons; and our own scripts for the force constants, the longest polar waves, Fröhlich's estimate and the expansion", "known_error": "In our tests on tetrahedral group IV, III–V and II–VI semiconductors, 12 slopes near 300 K were typically 12% off measurement, mostly too gentle, and 15 zero-point shifts 40% off (most against the values in Miglio et al., arXiv:2011.12765), mostly too large in size, but other crystals may err far more: in LiH the method missed nearly all of the gap's measured fall from 0 to 300 K."}, "notes": ["The thermal expansion is by the quasi-harmonic approximation to first order, in the learned potential PET-OMAD, on a structure that the potential relaxed and DFT didn't. Its strains are put on the cell that is given, and DFT gives their effect on the gap.", "Such potentials' expansions are typically 10 to 20% off measurement, and sometimes far more, and they often err on which axis expands more.", "The phonons were calculated in one supercell, of 84 atoms and with one wave vector for its electrons, and interpolated to a mesh of 20×20×12, with a correction for longer polar waves.", "A broadening of the levels by 20 meV leaves the polar phonons' part of the slope unsure by about 20%, and usually too steep.", "Each shift, and each change of the cell, is from the static crystal, whose atoms are at rest. A band edge's shift is positive upward in energy. The edges' wave vectors are the ground state's, and a real or warm crystal may order its valleys otherwise. Excitons, spin–orbit coupling and the phonons' anharmonicity are left out.", "The vibrations are calculated without rVV10, in the cell that was relaxed with it.", "The real gap of some compounds of divalent Sn widens with warming. If this is such a crystal, even the slope's sign may be wrong. After our tests, and with our DFT code, this method gave PbTe +0.03 meV/K in all and −0.08 at a fixed lattice, against a measured +0.3 to +0.5 (quoted in arXiv:1809.02643).", "Fröhlich's binding, αħω, is what the field of the polar phonons alone would give a carrier at its band edge, and is only for comparison. Its mass is the square of the mean of √m over directions and over the edge's bands, a polar phonon's energy from the edge.", "A band edge's k is in the reciprocal vectors of the cell that is given."], "caution": "Some of these results are doubtful; see the notes after them.", "structure": {"cell": {"a": 15.247, "b": 3.919, "c": 6.708, "beta": 114.23}, "sites": [["Sc", "4i", 0.2625, 0, 0.2759], ["Sn", "2a", 0, 0, 0], ["Se", "4i", 0.1352, 0, 0.4682], ["Se", "4i", 0.3539, 0, 0.0081]], "relaxed_in": "r²SCAN+rVV10", "starting_structure": "a guess, made by putting other elements into a known structure and scaling its cell"}, "values": {"slope_at_300_K_meV_per_K": null, "zero_point_shift_meV": null, "shift_at_300_K_meV": null}, "ground_state": {"method": "r²SCAN+rVV10", "program": "our DFT code", "energy_above_hull_meV_per_atom": 64, "band_gap_eV": 0.29, "band_gap_with_spin_orbit_eV": 0.27, "magnetic_order": "none"}, "notes_on_the_results": {"notes": ["No value is given.", "In r²SCAN a phonon branch is imaginary or nearly so between the wave vectors that were calculated.", "Either the crystal is close to a distortion or the interpolation fails, and harmonic averages can't be trusted.", "The run's numbers follow all the same, and may be far off.", "At a fixed lattice, zero-point motion moves the valence edge (at the zone-boundary point k = (1, 0, 0)) by +22 meV and the conduction edge (at the zone-boundary point k = (0.5, 0.5, −0.5)) by −30, and so the gap by −51.", "At 300 K these are +13, −36 and −48 meV.", "For comparison, the long-range field of polar phonons alone would bind a hole by 32 meV (α = 1.3, with ⟨√m⟩² = 0.61 electron masses), and an electron by 28 meV (α = 1.1, with ⟨√m⟩² = 0.47 electron masses).", "That is Fröhlich's αħω, with ε∞ = 10.2, ε₀ = 38.7 and a mean polar phonon of 25 meV.", "The phonons' mean energy is 18 meV.", "The atoms' root mean square displacements along one axis at 0 and 300 K are, in pm: Sc 4.9 and 10.5; Se 4.4 and 10.2; Sn 4.8 and 13.7.", "The expansion changes the volume by +0.45% at 0 K and +1.56% at 300 K, by which temperature it has changed a by +0.47%, b by +0.42% and c by +0.70%.", "That would move the gap by +15 meV at 0 K and +48 meV at 300 K, with a slope of +0.147 meV/K.", "A check by a second learned potential gave no usable result.", "At a fixed lattice, the gap changes by −0.033 meV/K near 300 K.", "With that expansion, which is itself unsure, the gap's shifts at 0 and 300 K would be −36 and 0 meV, with a slope of +0.114 meV/K.", "None of these shifts is settled.", "Halving that mesh moves the shifts at 0 and 300 K by 12 and 7 meV, and the slope by 0.04 meV/K.", "The gap is narrower than any on which the supercell's one wave vector has been tested, so that may screen the vibrations wrongly.", "Some phonons come out imaginary or next to zero from the interpolation, and the imaginary ones are left out.", "In a first supercell, of 56 atoms, a phonon branch came out imaginary or nearly so between the calculated wave vectors, so the run was repeated in one of 84 atoms, whose result this is.", "In the first supercell the gap's shifts at a fixed lattice, at 0 and 300 K, were −51 and −54 meV, with a slope of −0.052 meV/K, and may be far off.", "In VASP's runs for the vibrations, the gap between the wave vectors of the ground state's edges is 0.31 eV before any shift.", "The remaining notes are on the crystal's structure and ground state.", "Another structure of this formula, one built by analogy in space group Pnma, lies 31 meV per atom below the crystal.", "In r²SCAN+rVV10, a gap as narrow as this crystal's is often half the real one, or less."]}, "run_times": {"this_property": ["Our DFT code, r²SCAN single point (7 atoms, 135 k-points): 9 s on 4 vCPUs (Intel Xeon).", "Our DFT code, r²SCAN DFPT permittivity and Born charges with their ground state (7 atoms, 135 k-points, further k-points of its own for the field's response): 60 s on 16 vCPUs (Intel Xeon).", "The learned potential PET-OMAD, relaxation, and quasi-harmonic phonons in supercells (7-atom unit cell): 58 s on 4 vCPUs (AMD EPYC).", "Our DFT code, r²SCAN+rVV10 single point, 4 runs (7 atoms, 240 k-points): 17 s each on 4 vCPUs (Intel Xeon), summing to 68 s.", "Our DFT code, r²SCAN+rVV10 single point with band energies, 4 runs (7 atoms, 135 k-points, bands at 205 k-points): 12 to 15 s each on 16 vCPUs (Intel Xeon), summing to 51 s.", "Our DFT code, r²SCAN+rVV10 single point with band energies, 3 runs (7 atoms, 135 k-points): from 14 s to 16 s (both of those: bands at 15 k-points) on 4 vCPUs (Intel Xeon), summing to 45 s.", "The learned potential PET-MAD, relaxation, and quasi-harmonic phonons in supercells (7-atom unit cell): 66 s on 4 vCPUs (AMD EPYC).", "The learned potential PET-OMat, relaxation, and quasi-harmonic phonons in supercells (7-atom unit cell): 2.3 min on 4 vCPUs (AMD EPYC)."]}}